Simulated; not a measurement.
{"formula": "LaCuW2O8", "space_group": "P-1", "property": "Bader charges", "method": {"name": "r²SCAN, with Bader's analysis of the density", "program": "our DFT code", "known_error": "In our tests on over 100 crystals, our DFT code's and VASP's mean charges of an element differed by 0.01 e in the median, and by about 0.3 e at most, in perchlorates, where our DFT code's match a calculation with all the electrons."}, "notes": ["Sites are numbered by element in the order of the structure's list, and are given only where an element's atoms differ by 0.05 e or more.", "A Bader charge is not an oxidation state: in a salt it's usually smaller, and in an alloy it also counts how the atoms share the space.", "Our own script averages the atoms' charges, and gives any maximum of the density on a bond between two like atoms of a non-metal or metalloid to those atoms.", "The values leave out spin–orbit coupling.", "The remaining notes are on the crystal's structure and ground state.", "r²SCAN binds monovalent Cu in oxides too weakly against divalent Cu and the metal, by about 0.1 eV for each Cu atom in our test against measurement. So it makes Cu₂O unstable against CuO and Cu, though the real one is stable.", "r²SCAN puts Cu's and Ag's filled d levels too high, so such a compound's gap is typically 0.8 to 1.5 eV too narrow, and can close."], "values": {"mean_charges_e": {"La": 2.3, "Cu": 0.82, "W": 3.05, "O": -1.15}, "charges_of_unlike_sites_e": {"O1": -1.13, "O2": -1.23, "O3": -1.16, "O4": -1.11, "O5": -1.04, "O6": -1.2, "O7": -1.1, "O8": -1.26}, "mean_basin_volumes_Å3": {"La": 18.1, "Cu": 14.1, "W": 9.3, "O": 14.1}}, "structure": {"cell": {"a": 7.235, "b": 7.453, "c": 7.653, "alpha": 115.33, "beta": 115.44, "gamma": 90.98}, "sites": [["La", "2i", 0.1797, 0.2823, 0.4537], ["Cu", "2i", 0.2252, 0.6914, -0.0341], ["W", "2i", 0.2703, 0.2999, 0.0312], ["W", "2i", 0.3565, 0.9002, 0.7074], ["O", "2i", 0.052, 0.3092, 0.0883], ["O", "2i", 0.1495, 0.9962, 0.8041], ["O", "2i", 0.1802, 0.6476, 0.5567], ["O", "2i", 0.1987, 0.371, 0.8189], ["O", "2i", 0.2942, 0.9856, 0.5136], ["O", "2i", 0.3883, 0.1683, 0.2531], ["O", "2i", 0.4611, 0.5292, 0.2636], ["O", "2i", 0.4814, 0.8261, 0.0116]], "relaxed_in": "r²SCAN", "starting_structure": "a measured one from the Crystallography Open Database"}, "ground_state": {"method": "r²SCAN", "program": "our DFT code", "energy_above_hull_meV_per_atom": 13, "magnetic_order": "none"}, "run_times": {"this_property": ["Our DFT code, r²SCAN single point with Bader charges (24 atoms, 5×5×5 k-mesh): 21 s on 16 vCPUs (AMD EPYC)."]}}